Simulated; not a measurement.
{"formula": "Ca2Au4InGe3", "space_group": "P-4m2", "property": "electric field gradients and quadrupole couplings", "method": {"name": "r²SCAN", "program": "dft", "known_error": "These runs use's own PAW data, which differ from the ground state's."}, "notes": ["The gradients are for atoms at rest. Vzz is the tensor's principal value of largest size. A coupling is the size of eQVzz/h, for the isotope's tabulated quadrupole moment Q (Stone, IAEA, INDC(NDS)-0833, 2021). A site's number counts its element's sites in the structure's order.", "Spin–orbit coupling is left out, which can move the gradients at and beside Au and In. In our tests it moved some heavy elements' by next to nothing, and Bi's in Bi₂Se₃ by over half."], "caution": "Some of these results are doubtful; see the notes after them.", "values": {"sites": {"Ca": {"Vzz_1e21_V_per_m2": 0.85, "asymmetry": 0.48, "isotope": "43Ca", "quadrupole_coupling_size_MHz": 0.835, "highest_NQR_line_MHz": 0.175}, "Au1": {"Vzz_1e21_V_per_m2": -4.16, "asymmetry": 0.0, "Vzz_axis": "along c", "isotope": "197Au", "quadrupole_coupling_size_MHz": 55.0, "highest_NQR_line_MHz": 27.5}, "Au2": {"Vzz_1e21_V_per_m2": -3.6, "asymmetry": 0.0, "Vzz_axis": "along c", "isotope": "197Au", "quadrupole_coupling_size_MHz": 47.6, "highest_NQR_line_MHz": 23.8}, "Au3": {"Vzz_1e21_V_per_m2": -11.2, "asymmetry": 0.28, "Vzz_axis": "along c (towards a neighbouring Ge)", "isotope": "197Au", "quadrupole_coupling_size_MHz": 148, "highest_NQR_line_MHz": 74.7}, "In": {"Vzz_1e21_V_per_m2": -7.55, "asymmetry": 0.0, "isotope": "115In", "quadrupole_coupling_size_MHz": 141, "highest_NQR_line_MHz": 23.5}, "Ge1": {"Vzz_1e21_V_per_m2": -2.3, "asymmetry": 0.0, "isotope": "73Ge", "quadrupole_coupling_size_MHz": 10.9, "highest_NQR_line_MHz": 1.82}, "Ge2": {"Vzz_1e21_V_per_m2": null}}}, "structure": {"cell": {"a": 4.354, "c": 11.196}, "sites": [["Ca", "2g", 0, 0.5, 0.2318], ["Au", "1a", 0, 0, 0], ["Au", "1b", 0.5, 0.5, 0], ["Au", "2g", 0, 0.5, 0.6489], ["In", "1c", 0.5, 0.5, 0.5], ["Ge", "1d", 0, 0, 0.5], ["Ge", "2g", 0, 0.5, 0.8698]], "relaxed_in": "r²SCAN", "starting_structure": "a calculated one from the Alexandria database"}, "ground_state": {"method": "r²SCAN", "program": "dft", "energy_above_hull_meV_per_atom": 53, "magnetic_order": "none"}, "notes_on_the_results": {"notes": ["In 10²¹ V/m², Vzz comes out as −0.32 (asymmetry 0.89) at Ge2. That isn't given as a value, since it changes much with the k-points.", "At Au2, a coarser mesh of k-points changes the gradient by 15%.", "By Löwdin's projections in the DFT code, Au1's d orbitals hold 9.61 electrons, and dxy + dx²−y² − (dxz + dyz)/2 − dz² is +0.02, with z along the axis of Vzz; Au2's d orbitals hold 9.61 electrons, and dxy + dx²−y² − (dxz + dyz)/2 − dz² is +0.03, with z along the axis of Vzz; Au3's d orbitals hold 9.60 electrons, and dxy + dx²−y² − (dxz + dyz)/2 − dz² is +0.04, with z along the axis of Vzz. These counts move charge from anions to cations, so they compare only between sites with like neighbours, and to about 0.03 electron. A positive imbalance makes Vzz more positive, but uneven p orbitals, which aren't counted, often outweigh it.", "The gradient at Au1, Au2 and Au3 is less sure than the known error says. Those of linear gold(I) were 11 to 38% too small, and those of square-planar gold(III) up to 1.9 mm/s off, most of all where the measured one is near zero.", "At Ca, In and Ge1, a coarser mesh of k-points may change the gradient by up to a quarter, or by 0.04 × 10²¹ V/m² where it is small.", "Where the asymmetry is near 1, Vzz's sign and axis say little."]}, "run_times": {"this_property": ["r²SCAN single point with electric field gradients (10 atoms, 1,960 k-points): 87 s on 4 vCPUs (Intel Xeon).", "r²SCAN single point with electric field gradients on a coarser k-mesh as a check (10 atoms, 864 k-points): 61 s on 4 vCPUs (Intel Xeon).", "r²SCAN single point (10 atoms, 384 k-points): 52 s on 4 vCPUs (AMD EPYC).", "Together these used 13 vCPU-minutes."]}}